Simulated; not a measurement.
{"formula": "MoSb2", "space_group": "C2/m", "property": "Bader charges", "method": {"name": "r²SCAN, with Bader's analysis of the density", "program": "our DFT code", "known_error": "In our tests on over 100 crystals, our DFT code's and VASP's mean charges of an element differed by 0.01 e in the median, and by about 0.3 e at most, in perchlorates, where our DFT code's match a calculation with all the electrons."}, "notes": ["Sites are numbered by element in the order of the structure's list, and are given only where an element's atoms differ by 0.05 e or more.", "A Bader charge is not an oxidation state: in a salt it's usually smaller, and in an alloy it also counts how the atoms share the space.", "Our own script averages the atoms' charges, and gives any maximum of the density on a bond between two like atoms of a non-metal or metalloid to those atoms.", "Electrons between the atoms, as in an electride, count as an atom's unless the density has a maximum there.", "The values leave out spin–orbit coupling."], "caution": "The crystal's structure or ground state is in some doubt; see the notes after the results.", "values": {"mean_charges_e": {"Mo": 0.34, "Sb": -0.17}, "charges_of_unlike_sites_e": {"Sb1": -0.11, "Sb2": -0.24}, "mean_basin_volumes_Å3": {"Mo": 16.8, "Sb": 23.8}}, "structure": {"cell": {"a": 10.039, "b": 3.579, "c": 8.274, "beta": 119.9}, "sites": [["Mo", "4i", 0.1511, 0, 0.198], ["Sb", "4i", 0.1512, 0, 0.5388], ["Sb", "4i", 0.4038, 0, 0.107]], "relaxed_in": "r²SCAN", "starting_structure": "a calculated one, made by putting other elements into a structure from the Materials Project or the Crystallography Open Database and relaxing it with the learned potential PET-OMat"}, "ground_state": {"method": "r²SCAN", "program": "our DFT code", "energy_above_hull_meV_per_atom": 6, "magnetic_order": "none"}, "notes_on_the_results": {"notes": ["The remaining notes are on the crystal's structure and ground state.", "Learned potentials relaxed some other structures of this formula and put them higher, and DFT didn't calculate them, so one may still be lower."]}, "run_times": {"this_property": ["Our DFT code, r²SCAN single point with Bader charges (6 atoms, 800 k-points): 37 s on 4 vCPUs (AMD EPYC)."]}}